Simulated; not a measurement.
{"formula": "Rb3Ag3MgBr8", "space_group": "R-3m", "property": "band gap", "method": {"name": "HSE06, without phonons or spin–orbit coupling, but for the values that name the coupling", "program": "dft", "known_error": "In our tests on 80 compounds of Cu or Ag, HSE06 missed the measured gap by 0.35 eV on average, and was usually too narrow."}, "notes": ["Coordinates of k are in the reciprocal axes of the conventional cell."], "values": {"band_gap_eV": 3.77, "gap_type": "indirect", "valence_top_at": "zone-boundary point k = (0, 0, 1.5)", "conduction_bottom_at": "Γ", "least_direct_gap_eV": 3.87, "least_direct_gap_at": "Γ", "band_gap_with_spin_orbit_eV": 3.7}, "structure": {"cell": {"a": 8.398, "c": 23.18}, "sites": [["Rb", "9d", 0.5, 0, 0.5], ["Ag", "9e", 0.5, 0, 0], ["Mg", "3a", 0, 0, 0], ["Br", "6c", 0, 0, 0.2671], ["Br", "18h", 0.1565, 0.8435, 0.0644]], "relaxed_in": "r²SCAN+rVV10", "starting_structure": "a calculated one from the Alexandria database"}, "ground_state": {"method": "r²SCAN+rVV10", "program": "dft", "energy_above_hull_meV_per_atom": 63, "band_gap_eV": 2.93, "magnetic_order": "none"}, "notes_on_the_results": {"notes": ["The gap with spin–orbit coupling is HSE06's, less the 0.07 eV that the coupling takes from the gap in r²SCAN on this structure.", "The remaining notes are on the crystal's structure and ground state.", "The crystal's relaxation began in space group C2/m with 15 atoms in the primitive cell, and ended within 0.03 Å of the higher symmetry of space group R-3m."]}, "run_times": {"this_property": ["HSE06 single point with band energies (15 atoms, 3×3×3 k-mesh, bands at 6 k-points): 30 s on 16 vCPUs (Intel Xeon).", "r²SCAN single point (15 atoms, 3×3×3 k-mesh): 14 s on 4 vCPUs (Intel Xeon).", "r²SCAN single point (15 atoms, 96 k-points): 9 s on 16 vCPUs (Intel Xeon).", "r²SCAN single point with band energies, 2 runs (15 atoms, 3×3×3 k-mesh): 6 s (bands at 35 k-points) and 13 s (bands at 65 k-points) on 16 vCPUs (Intel Xeon).", "r²SCAN+SOC single point with band energies (15 atoms, 3×3×3 k-mesh, with a search for the band edges over many further k-points): 9 s on 16 vCPUs (AMD EPYC).", "Together these used 19 vCPU-minutes.", "Of these, the runs added for a study of the band edges with spin–orbit coupling (methods run: r²SCAN, r²SCAN+SOC) used 11 vCPU-minutes.", "A calculation may also rest on runs that weren't added for it."]}}